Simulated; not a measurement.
{"formula": "CaCr4O8", "space_group": "R-3m", "property": "band gap", "method": {"name": "HSE06, without phonons or spin–orbit coupling", "program": "The DFT code, with its own PAW data", "known_error": "In our tests on 44 magnetic insulators of 3d metals, HSE06 missed the measured gap, mostly an edge of absorption, by 0.7 eV on average, and was usually too wide."}, "notes": ["HSE06 can hold up moments and open a false gap in a compound that is really a metal, as many with one d electron or a mixed valence are.", "The remaining notes are on the crystal's structure and ground state.", "r²SCAN+U can choose the wrong magnetic order, or give one to a crystal that really has none."], "caution": "The crystal's structure or ground state is in some doubt; see the notes after the results.", "structure": {"cell": {"a": 5.809, "c": 16.529}, "sites": [["Ca", "3a", 0, 0, 0], ["Cr", "3b", 0, 0, 0.5], ["Cr", "9d", 0.5, 0, 0.5], ["O", "6c", 0, 0, 0.2229], ["O", "18h", 0.1645, 0.8355, 0.1052]], "relaxed_in": "r²SCAN+U (U = 1 eV on Cr)", "starting_structure": "a calculated one from the Alexandria database"}, "values": {"band_gap_eV": 0.58, "gap_type": null, "least_direct_gap_eV": null, "sizes_of_the_largest_moments_within_atomic_spheres_μB": {"Cr": 2.58}}, "ground_state": {"method": "r²SCAN+U", "program": "dft", "energy_above_hull_meV_per_atom": 108, "band_gap_eV": 0.0, "magnetic_order": "ferromagnetic", "kind_of_order_is_decided_in_this_method": false}, "notes_on_the_results": {"notes": ["By itself the majority spin has a gap of 0.58 eV, and the minority spin one of 4.16.", "The band edges were sought over the whole zone, but the least direct gap wasn't.", "HSE06's state is the lowest that the DFT code found in a search among other orbitals, spin states and valences, in the ground state's cell and magnetic order.", "It lies 6.2 meV per atom below the state that HSE06 reaches without a search, which has no gap.", "Atoms of Cr whose moments are alike in size in r²SCAN+U, at about 2.09 μB, have from 1.93 to 2.48 μB in it.", "Its electrons have less symmetry than the structure, which wasn't relaxed in that state.", "A distortion would probably widen the gap.", "The search can miss a lower state, and doesn't try orders of the charges or orbitals that need a larger cell.", "The gap is from a k-mesh of 108 points, and changes by under 1% on one of 256.", "The structure was relaxed as a metal's, since r²SCAN+U leaves it no gap.", "The remaining notes are on the crystal's structure and ground state.", "The magnetic order is undecided, since the lowest states are too close to rank with confidence.", "The crystal comes out as a metal with its U, which suits insulators: a U favours moments, and an order of charges or orbitals that would open a gap can be missed."]}, "run_times": {"this_property": ["HSE06 single point (13 atoms, 108 k-points, spin-polarised): 5.1 min on 16 vCPUs (Intel Xeon).", "HSE06 search for a lower state of the electrons (13 atoms, 108 k-points, spin-polarised): 28 min on 16 vCPUs (Intel Xeon).", "HSE06 single point with a search for the band edges (13 atoms, 108 k-points, spin-polarised): 28 s on 16 vCPUs (Intel Xeon).", "HSE06 single point with a search for the band edges, on a denser k-mesh (13 atoms, 256 k-points, spin-polarised): 86 s on 16 vCPUs (Intel Xeon).", "Together these used 9.3 vCPU-hours."]}}